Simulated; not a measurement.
{"formula": "CsTl3(SeO3)2", "space_group": "P-3", "property": "band gap under pressure", "method": {"name": "r²SCAN, from cells of slightly less and more volume with the shape and atoms relaxed, at 0 K", "program": "dft", "known_error": "In our tests of r²SCAN on nine mostly stiff crystals without moments, the gap's dE/d ln V was on average 1.0 eV from the measured one and its dE/dP 7 meV per GPa, though a soft crystal's error per GPa can be many times that."}, "notes": ["The slopes leave out spin–orbit coupling, which can change them.", "The remaining notes are on the crystal's structure and ground state.", "The gap in r²SCAN is typically 20 to 30% too narrow, by our tests.", "With spin–orbit coupling a gap in r²SCAN is usually too narrow, so it needn't be nearer the real one than the gap without."], "caution": "Some of these results are doubtful; see the notes after them.", "structure": {"cell": {"a": 6.299, "c": 7.525}, "sites": [["Cs", "1a", 0, 0, 0], ["Tl", "1b", 0, 0, 0.5], ["Tl", "2d", "1/3", "2/3", 0.1588], ["Se", "2d", "1/3", "2/3", 0.6442], ["O", "6g", 0.1107, 0.4048, 0.7404]], "relaxed_in": "r²SCAN", "starting_structure": "a calculated one, made by putting other elements into a structure from the Materials Project or the Crystallography Open Database and relaxing it with the learned potential PET-OMat"}, "values": {"gap_slope_with_pressure_meV_per_GPa": -26.2, "gap_slope_with_log_volume_eV": 0.68, "least_direct_gap_slope_with_log_volume_eV": null, "hydrostatic_bulk_modulus_GPa": 26.1}, "ground_state": {"method": "r²SCAN", "program": "dft", "energy_above_hull_meV_per_atom": 40, "band_gap_eV": 3.21, "band_gap_with_spin_orbit_eV": 2.86, "magnetic_order": "none"}, "notes_on_the_results": {"notes": ["With 2% less and more volume (steps of 0.02 in ln V), and the shape and atoms relaxed, the pressure changes by +0.55 and −0.49 GPa, which is a bulk modulus of 26.1 GPa. Each 1% of volume changes a by 0.17% and c by 0.67%.", "The r²SCAN gap changes by −17 meV when squeezed and by +10 meV when stretched, so dE/d ln V is 0.68 eV and dE/dP is −26.2 meV per GPa. The two sides differ, so that slope is rough.", "The least direct gap changes by −30 meV when squeezed and by +22 meV when stretched. Those make no single slope. The squeezed side alone gives a dE/d ln V of 1.48 eV and the stretched side 1.08, and neither counts as a result.", "A slope of under 1 eV in the volume is within the method's error, so even its sign is unsure."]}, "run_times": {"this_property": ["r²SCAN relaxation in a fixed cell, 7 runs (12 atoms, 144 k-points): from 7 s (1 step) to 26 s (7 steps) on 16 vCPUs (Intel Xeon), summing to 1.9 min.", "r²SCAN single point with band energies, 3 runs (12 atoms, 36 k-points, bands at 40 k-points): 16 to 17 s each on 4 vCPUs (Intel Xeon), summing to 49 s.", "Together these used 33 vCPU-minutes."]}}